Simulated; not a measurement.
{"material": "A free film of wurtzite (P6₃mc) ZnO with (11-20) faces, 10 layers of cations thick, at its crystal's own lattice, with 2 × (H2O taken up) on each face of the cell", "series": ["A free film of wurtzite (P6₃mc) ZnO with (11-20) faces, 10 layers of cations thick, at its crystal's own lattice, with both faces ended alike. What changes is the ending.", "A free film of wurtzite (P6₃mc) ZnO with (11-20) faces, 10 layers of cations thick, at its crystal's own lattice, with n × (H2O taken up) on each face of the cell. What changes is the number n."], "method": "Plane-wave PAW DFT in VASP 6.6.1, with static nuclei and a 600 eV cutoff, on a neutral periodic film of Zn20O24H8 with 14 Å of vacuum and a dipole correction. It was cut from the crystal's r²SCAN+rVV10 structure (indexed on a cell of 3.231, 3.231 and 5.200 Å at 90.0°, 90.0° and 120.0°), with a face of 5.200 × 5.596 Å at 90.0°. Energies are on a 2×3 k-mesh that is shifted off Γ. Levels are on a 4×4 one with Γ, which can miss a band's edge, and so are HSE06's energies, as differences from r²SCAN+rVV10's. One-shot HSE06 is HSE06's energy and levels on r²SCAN+rVV10's orbitals, without self-consistency. There is no vibrational energy, substrate or electrode. The learned potential PET-MAD, with an electrostatic term of ours, relaxed 740 arrangements of a face on 2 cuts of the crystal, with the inside held, and then 58 whole films. With its steps, r²SCAN+rVV10 relaxed 4 structures, and this is the lowest that keeps the phase. The others ended +0.02, +0.04 and +0.08 eV from it. No larger cell was searched, and no other phase unless the film fell into it. Every atom was free, with no symmetry. The other functionals' values are single points on that structure and on its crystal's. By our own marks, a film keeps its phase if at most a twentieth of its middle layers' bonds break, as few are new, and as vectors they lie within 0.28 Å of the crystal's on average. A bond that moves by over 1.2 Å counts as broken.", "known_errors": ["r²SCAN+rVV10's adsorption energies of water, with no vibrations, against 10 heats measured on oxides' powders: 39% off on average (our mark is 25%), and 10 are too large in size; the changes between them are 59% off (mark 50%), and 26 of 33 go the right way. This missed our marks.", "r²SCAN+rVV10's adsorption energies of water and ammonia, with no vibrations, against 6 from thermal desorption off single faces of TiO2 and MgO: 24% off on average (our mark is 25%), and 5 are too large in size; the changes between them are 40% off (mark 50%), and 6 of 6 go the right way. This met our marks.", "r²SCAN+rVV10's surface energies with water, against 7 measured on powders: 62% off on average (our mark is 25%), and 0 are too large in size; the changes between them are 92% off (mark 50%), and 13 of 17 go the right way. This missed our marks.", "The crystals' ionisation energies in HSE06, one-shot or self-consistent, against 9 from photoemission on oxides and GaN: 7% off on average (our mark is 10%), and 3 are too large in size; the changes between them are 71% off (mark 50%), and 24 of 27 go the right way. This missed our marks.", "A search with twice the effort, from another seed, found a lower form, by over 0.02 J/m², in 3 of 34 films with an ending or moved ions that keep their phase. The largest gain was 0.09 J/m², or 8% of their mean surface energy.", "The records give the forms so found, but a film with no such start may have missed as much.", "With hydrogen on the faces, the levels depend on which of several nearly tied arrangements is lowest. In 33 of our first 94 watered films with several forms, those within 0.1 eV of each other differed by over 0.5 eV in the vacuum's step, and by up to 1.9 eV, or 30% of an ionisation energy.", "In PBEsol, Quantum ESPRESSO's energies for each area differ from VASP's by 1.1% on average, in 82 of our bare films.", "On average over the 27 of our bare ZnO films that had both, one-shot HSE06 differs from self-consistent HSE06 by 0.4% in the energy for each area, +0.32 eV (+5.0%) in the ionisation energy and +0.09 eV (+3.4%) in the gap."], "thickness_at_the_crystal's_density_nm": 1.62, "r²SCAN+rVV10_phase": "Of the 48 bonds that its middle has as cut, it has broken 0, and it has made 0 new. As vectors they lie 0.01 Å from the crystal's. The coordination there is 4.0. So it keeps its phase.", "energies": {"about": "The film's energy over that of its crystal and the gases, for the area of its two faces, so it's their mean. The cell takes up 4 H2O, as free molecules at 0 K.", "surface_energy_J_per_m2": {"r²SCAN+rVV10": -0.189, "r²SCAN": -0.229, "PBEsol": -0.337, "LDA": -0.595, "one-shot HSE06": -0.184}, "the_compound's_usual_phase": "wurtzite (P6₃mc)", "the_film's_energy_over_that_phase's_crystal_and_the_gases_meV_per_cation": {"r²SCAN+rVV10": -34.3, "r²SCAN": -41.6, "PBEsol": -61.3, "LDA": -108.1, "one-shot HSE06": -33.4}, "coverage": "6.87 × (H2O taken up) per nm²", "energy_of_the_change_from_the_bare_film_eV": {"for": "each (H2O taken up)", "r²SCAN+rVV10": -1.397, "r²SCAN": -1.266, "PBEsol": -1.257, "LDA": -1.647, "one-shot HSE06": -1.111, "methods_agree_on_the_sign": "yes"}}, "r²SCAN+rVV10_stress": {"about": "The film's stress beyond its crystal's, as the mean of its two faces. It's positive where a face would shrink, and x is along the cell's first axis.", "surface_stress_N_per_m": {"xx": 0.94, "yy": 3.43, "xy": 0.0}}, "r²SCAN+rVV10_polarisation": {"cations'_mean_shift_against_the_anions_along_x_y_and_the_normal_A": {"in_the_crystal": [0.624, 0.0, 0.0], "in_the_film's_middle": [0.624, 0.0, 0.0]}, "about_that_shift": "The film's is the crystal's, plus the mean change in each middle cation's offset from the centre of the 5 anions that are its nearest in the unstrained crystal.", "that_shift_in_the_middle_along_the_crystal's_as_percent_of_it": 100}, "levels_eV": {"the_top's_vacuum_over_the_bottom's": {"r²SCAN+rVV10": -0.03, "r²SCAN": -0.02, "PBEsol": -0.02, "LDA": -0.02}, "about_the_edges": "Against the vacuum beside each face. The film's own edges are its last filled and first empty levels, wherever in the film they lie. The crystal's edges are those of the bulk, placed by the mean potential at the middle layers' cations, so they leave out surface states and confinement.", "the_film's_own_edges": {"r²SCAN+rVV10": {"top": {"ionisation_energy": 5.73, "electron_affinity": 4.15}, "bottom": {"ionisation_energy": 5.75, "electron_affinity": 4.17}, "gap": 1.58}, "one-shot HSE06": {"top": {"ionisation_energy": 6.79, "electron_affinity": 3.86}, "bottom": {"ionisation_energy": 6.82, "electron_affinity": 3.88}, "gap": 2.94}}, "the_crystal's_edges": {"r²SCAN+rVV10": {"top": {"ionisation_energy": 5.67, "electron_affinity": 4.49}, "bottom": {"ionisation_energy": 5.7, "electron_affinity": 4.51}, "gap": 1.19}, "one-shot HSE06": {"top": {"ionisation_energy": 6.73, "electron_affinity": 4.15}, "bottom": {"ionisation_energy": 6.76, "electron_affinity": 4.18}, "gap": 2.58}}, "change_in_the_crystal's_ionisation_energy_from_the_bare_film_as_the_faces'_mean": {"r²SCAN+rVV10": -0.57, "one-shot HSE06": -0.57, "methods_agree_on_the_sign": "yes"}}, "r²SCAN+rVV10_structure": {"about": "Coordinations are Hoppe's effective ones, with their weighted bond lengths. An anion's charge is Bader's, with its hydrogens'. A face's anions are those down to 1.2 Å under its outer layer of cations.", "space_group_within_0.05_A": "P2_1", "its_cut_leaves_two_like_faces": true, "the_crystal": {"coordination": 4.0, "bond_A": 1.969, "bader_charge_e": 1.27, "anions": ["2 O on 4 cations at 1.97 Å, -1.27 e"]}, "layers_of_cations_from_the_top": {"coordination": [3.9, 4.0, 4.0, 4.0, 4.0, 4.0, 4.0, 4.0, 4.0, 3.9], "bond_A": [1.975, 1.972, 1.969, 1.969, 1.969, 1.969, 1.969, 1.97, 1.972, 1.975], "bader_charge_e": [1.3, 1.27, 1.27, 1.27, 1.27, 1.27, 1.27, 1.27, 1.27, 1.3]}, "spacings_between_them_A": [1.678, 1.593, 1.626, 1.609, 1.619, 1.61, 1.625, 1.595, 1.679], "their_changes_from_the_crystal's_percent": [3.9, -1.4, 0.6, -0.4, 0.2, -0.3, 0.6, -1.3, 3.9], "each_face's_anions_and_any_foreign_ones_inside": {"top": ["1 O on 3 cations at 1.93 Å, -1.27 e", "1 OH on 1 cation at 1.95 Å, -0.67 e", "1 OH on 3 cations at 2.04 Å, -0.66 e", "1 OH2 on 1 cation at 2.02 Å, +0.01 e"], "bottom": ["1 O on 3 cations at 1.93 Å, -1.27 e", "1 OH on 1 cation at 1.95 Å, -0.67 e", "1 OH on 3 cations at 2.04 Å, -0.66 e", "1 OH2 on 1 cation at 2.02 Å, +0.01 e"]}, "cell_A": [[5.2, 0.0, 0.0], [0.0, 5.596, 0.0], [0.0, 0.0, 32.7]], "fractional_positions": {"H": "0.5470 0.4466 0.7862; 0.1437 0.5227 0.7703; 0.9040 0.4135 0.7501; 0.4175 0.7256 0.7421; 0.9202 0.7745 0.2578; 0.4070 0.0870 0.2497; 0.6467 0.9775 0.2295; 0.0504 0.0535 0.2138", "O": "0.4224 0.4412 0.7644; 0.9578 0.5663 0.7637; 0.8660 0.1579 0.7229; 0.3687 0.8475 0.7213; 0.3614 0.3323 0.6733; 0.8629 0.6608 0.6729; 0.8603 0.1643 0.6233; 0.3593 0.8337 0.6232; 0.3598 0.3331 0.5743; 0.8593 0.6655 0.5740; 0.3591 0.8342 0.5246; 0.8594 0.1669 0.5246; 0.8592 0.6672 0.4754; 0.3596 0.3344 0.4753; 0.3598 0.8358 0.4260; 0.8605 0.1683 0.4257; 0.8608 0.6674 0.3767; 0.3621 0.3369 0.3765; 0.3652 0.8400 0.3270; 0.8641 0.1684 0.3267; 0.8712 0.6528 0.2786; 0.3688 0.3425 0.2770; 0.4607 0.9342 0.2361; 0.9254 0.0590 0.2355", "Zn": "0.4934 0.1896 0.7249; 0.9739 0.8339 0.7226; 0.9810 0.3235 0.6738; 0.4852 0.6622 0.6710; 0.4805 0.1671 0.6238; 0.9791 0.8308 0.6235; 0.9798 0.3321 0.5742; 0.4796 0.6662 0.5738; 0.9794 0.8337 0.5248; 0.4796 0.1674 0.5247; 0.9797 0.3340 0.4752; 0.4794 0.6677 0.4752; 0.9799 0.8351 0.4263; 0.4803 0.1693 0.4257; 0.4804 0.6706 0.3765; 0.9825 0.3342 0.3762; 0.9873 0.8383 0.3289; 0.4840 0.1774 0.3261; 0.4762 0.6667 0.2773; 0.9962 0.3106 0.2751"}}, "run_times": ["a crystal's r²SCAN+rVV10 relaxation in VASP, with steps from PET-MAD (4 atoms): 283 s on 8 vCPUs (AMD EPYC).", "a search of the faces with the learned potential PET-MAD, 6 runs (40 to 52 atoms): 157 to 334 s each on 16 vCPUs (AMD EPYC, Intel Xeon).", "a film's r²SCAN+rVV10 relaxation in VASP, with steps from PET-MAD (40 atoms): 1,732 s on 16 vCPUs (AMD EPYC).", "a film's r²SCAN+rVV10 relaxation in VASP, with steps from PET-MAD, 4 runs (52 atoms): 907 to 1,595 s each on 32 vCPUs (AMD EPYC, Intel Xeon).", "relaxations with the learned potential PET-MAD, 2 runs (52 atoms): 17 to 25 s each on 8 vCPUs (AMD EPYC, Intel Xeon).", "a film's single points in VASP, in r²SCAN+rVV10, r²SCAN, PBEsol and the LDA, with Bader's charges by critic2 (52 atoms): 1,036 s on 32 vCPUs (Intel Xeon).", "a film's one-shot HSE06 single point in VASP, after one in r²SCAN+rVV10 (52 atoms): 2,412 s on 32 vCPUs (AMD EPYC).", "a crystal's single points in VASP, in r²SCAN+rVV10, r²SCAN, PBEsol and the LDA, with Bader's charges by critic2, 2 runs (4 atoms): 226 to 258 s each on 8 vCPUs (AMD EPYC, Intel Xeon).", "a crystal's one-shot HSE06 single point in VASP, after one in r²SCAN+rVV10, 2 runs (4 atoms): 329 to 370 s each on 8 vCPUs (AMD EPYC, Intel Xeon).", "a film's single points in VASP, in r²SCAN+rVV10, r²SCAN, PBEsol and the LDA, with Bader's charges by critic2 (40 atoms): 843 s on 16 vCPUs (Intel Xeon).", "a film's one-shot HSE06 single point in VASP, after one in r²SCAN+rVV10 (40 atoms): 1,879 s on 16 vCPUs (AMD EPYC).", "a molecule's r²SCAN+rVV10 relaxation in VASP, and its single points in the other functionals (3 atoms): 457 s on 16 vCPUs (AMD EPYC)."]}